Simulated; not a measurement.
{"formula": "ZnSiSb2", "space_group": "I-42d", "property": "piezoelectric response", "method": {"name": "r²SCAN+rVV10, from the Berry phases and stresses of strained cells, the Born charges and the vibrations at Γ, at 0 K, with the response to a field in r²SCAN", "program": "dft", "known_error": "In our tests of r²SCAN on three crystals like wurtzite, d₃₃ was 2 to 20% from the measured one, and a soft crystal's coefficients, or those whose electrons' and atoms' parts largely cancel, can be much further off."}, "notes": ["The coefficients are the independent ones of one domain, in Voigt's notation, with x along a and y in the plane of a and b. e is for a held strain, and d for a free crystal.", "The values leave out spin–orbit coupling.", "The remaining notes are on the crystal's structure and ground state.", "Without spin–orbit coupling, a narrow gap in r²SCAN+rVV10 of a compound of Sb, Te, Hg or Tl can be too wide as well as too narrow.", "With spin–orbit coupling a gap in r²SCAN+rVV10 is usually too narrow, so it needn't be nearer the real one than the gap without."], "caution": "Some of these results are doubtful; see the notes after them.", "values": {"largest_longitudinal_e_C_per_m2": 0.07, "largest_longitudinal_d_pC_per_N": 0.8, "largest_shear_d_pC_per_N": 2.5, "size_of_hydrostatic_d_pC_per_N": 0.0, "largest_longitudinal_g_mV_m_per_N": 5.7, "largest_thickness_coupling_k2_percent": 0.0, "largest_shear_thickness_coupling_k2_percent": 0.1, "largest_clamped_film_e31f_C_per_m2": 0.11, "largest_harvesting_figure_GPa": 0.1, "e_C_per_m2": {"e14": -0.03, "e36": -0.11}, "d_pC_per_N": {"d14": -0.7, "d36": -2.5}, "elastic_constants_GPa": {"C11": 92.5, "C12": 42.8, "C13": 44.2, "C33": 91.0, "C44": 45.5, "C66": 44.5}}, "structure": {"cell": {"a": 6.038, "c": 11.898}, "sites": [["Zn", "4a", 0, 0, 0], ["Si", "4b", 0, 0, 0.5], ["Sb", "8d", 0.2541, 0.25, 0.125]], "relaxed_in": "r²SCAN+rVV10", "starting_structure": "a calculated one from the Alexandria database"}, "ground_state": {"method": "r²SCAN+rVV10", "program": "dft", "energy_above_hull_meV_per_atom": 40, "magnetic_order": "none"}, "notes_on_the_results": {"notes": ["The longitudinal e is largest in size along (x, y, z) = (0.58, 0.58, 0.58), at −0.07 C/m². Of that, −0.45 comes from the electrons with the atoms held, and +0.38 from the atoms' shifts.", "A plate's most nearly longitudinal thickness vibration has a coupling k² of under 0.1%, however the plate is cut. A shear thickness vibration's k² is up to 0.1%, with the normal along (x, y, z) = (0.71, 0.00, 0.70). Its motion is along (x, y, z) = (0.00, 1.00, 0.00), with an e of 0.07 C/m² in size and a stiffness at zero field of 45.0 GPa. The static permittivity along that normal is 15.0.", "In a film that its substrate holds in the plane, the transverse coefficient e₃₁,f, which is the charge on its faces for a stretch in the plane, is up to 0.11 C/m² in size, with the film's normal along c. With that normal, e₃₁,f is −0.11 C/m² for a stretch along (x, y, z) = (0.71, 0.71, 0.00), against +0.11 for one across that. Of the −0.11, −0.42 comes from the electrons with the atoms held, and +0.31 from the atoms' shifts, to which the vibration at 329 cm⁻¹ (82% Si and 18% Sb, by kinetic energy) gives +0.16. The harvesting figure e₃₁,f²/ε is up to 0.1 GPa, with the normal along c, where the film's relative permittivity is 15.1.", "In size, the largest longitudinal d is 0.8 pC/N, along (x, y, z) = (0.58, 0.58, 0.58). The largest voltage coefficient g of a plate with electrodes on its faces, which is d over the free crystal's permittivity, both along its normal, is 5.7 mV m/N, along (x, y, z) = (0.58, 0.58, 0.57). The largest shear coefficient of any cut is 2.5 pC/N in size, with the field along c, and the shear in the plane normal to the field. The crystal isn't polar, so an equal pressure on all sides gives no polarisation.", "The electrons' and the atoms' parts largely cancel, so e and the figures that follow from it are rough."]}, "run_times": {"this_property": ["r²SCAN+rVV10 finite-difference Γ-point phonons with their ground state (8 atoms, 5×5×5 k-mesh): 45 s on 16 vCPUs (AMD EPYC).", "r²SCAN DFPT permittivity and Born charges with their ground state (8 atoms, 5×5×5 k-mesh, 9×9×9 k-mesh for the density and further k-points of its own for the field's response): 1.9 min on 16 vCPUs (AMD EPYC).", "r²SCAN+rVV10 single point with Berry-phase polarisation, 5 runs (8 atoms, 6×6×6 k-mesh): 57 to 90 s each on 4 vCPUs (AMD EPYC), summing to 6.2 min.", "Together these used 68 vCPU-minutes."]}}